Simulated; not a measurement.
{"property": "core-level binding energies and their shifts (XPS)", "surface": "α-cristobalite SiO₂(101) with 4.9 single silanols per nm²", "species": "What this step leaves on the surface.", "step": "Ligand swap with a co-reactant, on α-cristobalite SiO₂(101) with 4.9 single silanols per nm²: first TaCl₅ binds at O–H and loses Cl as HCl; and in this step AlMe₃ monomer swaps Me for the grafted group's Cl", "equation": "O–TaCl₄* + AlMe₃ → O–TaMeCl₃* + AlMe₂Cl", "notation": "A star marks what is bound to the surface. The atoms before a grafted atom count the surface's hydrogens that its ligands have taken, and it may be bonded to more. Me is methyl. AlMe₃ arrives as a monomer. Such compounds can form dimers or chains, and the energies leave out what it takes to part those.", "molecules": ["TaCl₅, tantalum pentachloride", "AlMe₃, trimethylaluminium (TMA)"], "structure_from": "r²SCAN+rVV10 in our DFT code relaxed it, after a search with a learned potential. In that functional the step's energy is -0.33 eV, where a negative one is downhill. That doesn't show that the step occurs, and the product may have lower forms.", "series": ["Core levels after a step on α-cristobalite SiO₂(101) with 4.9 single silanols per nm²: first MCl₅ binds at O–H and loses Cl as HCl; and in this step AlMe₃ monomer swaps Me for the grafted group's Cl, changing the central atom M", "Core levels after a step on α-cristobalite SiO₂(101) with 4.9 single silanols per nm²: first TaL₅ binds at O–H and loses L as HL; and in this step AlMe₃ monomer swaps Me for the grafted group's L, changing the ligand L"], "slab": "The slab was cut from the bulk crystal, with two sheets of tetrahedra. Its lowest layers are held at the bulk's places, and their cut bonds are capped with H. Its top was annealed with the learned potential PET-MAD-S 1.6, and r²SCAN+rVV10 then chose among several forms. Here its cell has 64 O, 32 Si, 18 H, Ta, 3 Cl and C in all, on 1.63 nm², which makes 0.61 of the added species per nm².", "definition": "A binding energy is the energy that takes one electron out of that atom's core shell, with the other electrons relaxed and the nuclei held, as in the main line of an X-ray photoelectron spectrum (XPS). It counts from the clean face's vacuum level, with the substrate's own lines held where they are on the clean face, as spectra are aligned in practice. A measured spectrum counts from the sample's Fermi level, and so lies several eV lower, so it's the distances between the lines here, the substrate's included, that compare with one. A shift is this line less the other, so that a positive one is a higher binding energy. Its initial-state part is the change in the depth of the shell's Kohn–Sham level without a hole, and its final-state part is the rest, which is negative where the hole is better screened. Satellites, multiplets and vibrations are left out.", "method": "Plane-wave PAW DFT in VASP 6.6.1, in r²SCAN, HSE06 and PBEsol, all on that one structure, with a cutoff of 450 eV, real-space projectors, Gaussian smearing of 0.05 eV, the Γ point, and the Coulomb kernel cut off across the vacuum. The PAW files are O, Si_GW, H, Ta_pv, Cl_GW and C. Each energy is the difference of two self-consistent total energies, with and without the hole (ΔSCF). The hole is spherical and has no spin, and the rest of the core is frozen. The runs have no spin. The electron leaves the slab. Our own classical correction turns the thin slab, with a hole in every cell, into a thick solid with one hole. It treats the hole as a charge in a layered dielectric (after Komsa and Pasquarello, Phys. Rev. Lett. 110, 095505, 2013), whose permittivity is the slab's own answer to a field in r²SCAN. With a hole the bands' fillings are held, with few or no empty bands, so VASP's warnings of too few bands and of their order are expected. The energy is minimised until a step gains under 3 meV, or for at most 16 steps (twice, if those still gain over 30), in PBEsol from the ground state's orbitals, and then in each other functional from the last one's. That aims at the state which grows out of the ground state, though where the hole pulls an empty level down, electrons can drift into it. Charges are Bader's, from critic2, and count the hole's own. They're only a rough guide to a shift, since a hole makes its atom's basin swell, and the border between two atoms of one element moves easily. So a species' gain of Bader electrons overstates what the hole draws from the slab, most of all where its atom is bonded to the surface. A bond here is a distance within about 0.4 Å of the sum of two covalent radii.", "scale": "The calculation gives only differences, so each functional is made to match one measured line of each element, which no shift depends on: Ta 4f7/2 at 21.6 eV from the Fermi level in tantalum (as given by the X-Ray Data Booklet), with HSE06 made to match r²SCAN on TaCl5 gas instead; Cl 2p3/2 at 207.39 eV in HCl gas (as given by Beach, 1985); C 1s at 290.84 eV in CH4 gas (as given by Wang and Chong, 2025); O 1s at 539.9 eV in H2O gas (as given by Ozaki et al., 2016); Si 2p3/2 at 107.1 eV in SiH4 gas (our estimate from the 107.3 eV that Ozaki et al., 2016 give for Si 2p, which we take for the doublet's centre). ", "known_errors": "Our lab check was on OH, water and small molecules on oxides, half of them on TiO₂. r²SCAN missed 14 measured shifts between two lines of one element in one sample by 0.30 eV on average, or 11% of their mean size (HSE06 by 0.31 eV and PBEsol by 0.29 eV), and by 1.1 at most, and had the right sign in 14 of the 14 of 0.2 eV or more. It missed 4 distances between lines of unlike elements by 0.34 eV on average, or 0.16% (HSE06 by 0.26 eV and PBEsol by 0.53 eV), and by 0.5 at most. That met our own marks. It had no case like this one, with such a species on this sort of substrate, so these values' errors may be larger. A transition metal's own line in a compound is less sure: r²SCAN missed 6 measured shifts of Ti, Cr, Fe and Co between gases by 0.45 eV on average, or 18% (HSE06 by 0.30 eV). The scale of Ta is set in a metallic crystal, and carries over to other materials less well. On such scales r²SCAN's binding energies of gases were off from measurements by -0.1 to +0.1 eV for Sn, -1.2 to -0.3 eV for Ti, -1.1 to -0.3 eV for Cr, +0.3 to +0.4 eV for Fe and +0.2 to +0.9 eV for Co (at most 0.3%), and no other element was tested. A distance between such a line and another element's has that error too, and shifts between like compounds should be surer. On the molecules by which we chose the PAW files, r²SCAN's shifts differed on average from those of all-electron PySCF, whose whole core relaxes, by 0.19 eV for Ta (6%; 3 molecules; 0.07 eV in the final-state part alone), 0.09 eV for Cl (3%; 7 molecules; 0.03 eV in the final-state part alone), 0.05 eV for C (1%; 10 molecules; 0.03 eV in the final-state part alone), 0.03 eV for O (2%; 8 molecules; 0.05 eV in the final-state part alone) and 0.18 eV for Si (7%; 6 molecules; 0.11 eV in the final-state part alone). In tests on a few insulators and semiconductors, a line moved by 0.03 eV on average and 0.16 at most with the holes twice as far apart, at the same coverage (21 holes, in PBEsol); by 0.03 eV on average and 0.10 at most with a thicker slab (9 holes, in PBEsol); by 0.01 eV on average and 0.08 at most with a finer k-mesh (15 holes, in PBEsol); by 0.03 eV on average and 0.13 at most with a cutoff of 600 eV and exact projectors (9 holes, in r²SCAN). Between our thin slabs of one compound, the distance of the substrate's own lines from each other varies by up to about 0.4 eV (0.7 in SrTiO₃). No shift of a surface species from a free molecule was checked against measurements, and such a one also has the error of the face's vacuum level. The lines are for this coverage, and include the field of the species in the other cells. In three PBEsol tests outside metals, a quarter of the coverage moved a line by 0.14 to 0.37 eV, or 14 to 27% of the species' change to the vacuum level. A line also depends on its structure: bonds 0.02 Å shorter moved one molecule's Hf 4f by 0.22 eV.", "substrate": {"about": "Its own lines are of a hole on one atom near the clean slab's middle, which is only 4 Å under its outermost atoms, moved by their initial-state shifts to the mean of that element's atoms there.", "binding_energy_eV": {"Si 2p3/2": {"r²SCAN": 108.64, "HSE06": 108.69, "PBEsol": 108.4}, "O 1s": {"r²SCAN": 537.97, "HSE06": 537.95, "PBEsol": 537.94}}, "electronic_permittivity_in_the_slab's_middle_in_r²SCAN": 2.2, "change_of_the_vacuum_level_from_the_clean_face's_in_r²SCAN_eV": 0.03}, "lines": [{"line": "Ta 4f7/2", "atom": "Ta1", "which_is": "Ta in CH3Cl3Ta, bonded to C and 3 Cl, and to 2 O of the surface", "atoms_like_it_with_itself": 1, "bond_lengths_ang": {"C": [2.11], "Cl": [2.35, 2.36, 2.36], "surface O": [1.88, 2.53]}, "height_over_the_clean_face's_outermost_heavy_atom_ang": 1.4, "binding_energy_eV": {"r²SCAN": 32.83, "HSE06": 32.85, "PBEsol": 32.22}, "shifts": [{"from": "free TaCl5's Ta bonded to 5 Cl", "eV": {"r²SCAN": -1.02, "HSE06": -0.99, "PBEsol": -1.03}, "initial-state_part_in_r²SCAN_eV": -0.41, "final-state_part_in_r²SCAN_eV": -0.61}], "in_r²SCAN": {"bader_charge_without_and_with_the_hole_e": [2.59, 2.32], "species'_gain_of_bader_electrons_with_the_hole": 0.34, "correction_for_the_hole's_images_already_included_eV": 2.2}}, {"line": "Cl 2p3/2", "atom": "Cl2", "which_is": "Cl in CH3Cl3Ta, bonded to Ta", "atoms_like_it_with_itself": 3, "bond_lengths_ang": {"Ta": [2.36]}, "hydrogen_bonds": ["accepted from O, 2.29 Å from the H"], "height_over_the_clean_face's_outermost_heavy_atom_ang": 1.2, "binding_energy_eV": {"r²SCAN": 204.97, "HSE06": 205.0, "PBEsol": 204.97}, "shifts": [{"from": "free TaCl5's Cl bonded to Ta (the mean of 5 such atoms, at 205.97 eV in r²SCAN, which lie from 205.54 to 206.26)", "eV": {"r²SCAN": -1.0, "HSE06": -1.0, "PBEsol": -0.99}, "initial-state_part_in_r²SCAN_eV": -0.41, "final-state_part_in_r²SCAN_eV": -0.59}], "in_r²SCAN": {"bader_charge_without_and_with_the_hole_e": [-0.57, 0.08], "species'_gain_of_bader_electrons_with_the_hole": 0.14, "range_of_the_like_atoms'_initial-state_shifts_from_this_one_eV": [-0.2, 0.05], "correction_for_the_hole's_images_already_included_eV": 2.18}}, {"line": "C 1s", "atom": "C3", "which_is": "C in CH3Cl3Ta, bonded to 3 H and Ta", "atoms_like_it_with_itself": 1, "bond_lengths_ang": {"H": [1.09, 1.09, 1.09], "Ta": [2.11]}, "height_over_the_clean_face's_outermost_heavy_atom_ang": 2.7, "binding_energy_eV": {"r²SCAN": 289.62, "HSE06": 289.7, "PBEsol": 289.6}, "shifts": [{"from": "free AlMe3's C bonded to 3 H and Al", "eV": {"r²SCAN": 0.17, "HSE06": 0.22, "PBEsol": 0.06}, "initial-state_part_in_r²SCAN_eV": 1.23, "final-state_part_in_r²SCAN_eV": -1.06}], "in_r²SCAN": {"bader_charge_without_and_with_the_hole_e": [-0.48, -1.26], "species'_gain_of_bader_electrons_with_the_hole": 0.16, "correction_for_the_hole's_images_already_included_eV": 2.28}}, {"line": "O 1s", "atom": "O4", "which_is": "surface O bonded to H and Si, and to Ta of the species", "atoms_like_it_with_itself": 1, "bond_lengths_ang": {"H": [0.97], "Si": [1.66], "species Ta": [2.53]}, "height_over_the_clean_face's_outermost_heavy_atom_ang": 0.0, "binding_energy_eV": {"r²SCAN": 539.14, "HSE06": 539.14, "PBEsol": 539.03}, "shifts": [{"from": "the substrate's own line", "eV": {"r²SCAN": 1.17, "HSE06": 1.19, "PBEsol": 1.09}, "initial-state_part_in_r²SCAN_eV": 1.06, "final-state_part_in_r²SCAN_eV": 0.11}], "in_r²SCAN": {"bader_charge_without_and_with_the_hole_e": [-1.45, -0.87], "correction_for_the_hole's_images_already_included_eV": 2.08}}, {"line": "O 1s", "atom": "O5", "which_is": "surface O bonded to Si, and to Ta of the species", "atoms_like_it_with_itself": 1, "bond_lengths_ang": {"Si": [1.65], "species Ta": [1.88]}, "height_over_the_clean_face's_outermost_heavy_atom_ang": -0.3, "binding_energy_eV": {"r²SCAN": 537.76, "HSE06": 537.75, "PBEsol": 537.77}, "shifts": [{"from": "the substrate's own line", "eV": {"r²SCAN": -0.21, "HSE06": -0.2, "PBEsol": -0.18}, "initial-state_part_in_r²SCAN_eV": 0.74, "final-state_part_in_r²SCAN_eV": -0.95}], "in_r²SCAN": {"bader_charge_without_and_with_the_hole_e": [-1.35, -0.81], "correction_for_the_hole's_images_already_included_eV": 2.11}}], "agreement_of_the_functionals": {"shifts_whose_sign_they_agree_on": 4, "shifts_whose_sign_they_disagree_on": 0, "other_shifts_within_0.1_eV_of_zero_in_one_or_more": 1, "their_mean_span": "0.07 eV, or 9% of the shifts' mean size"}, "clean_face's_top_atoms'_binding_energies_in_r²SCAN_eV": ["O bonded to H and Si, 0.3 Å deep: 538.52", "O bonded to 2 Si, 1.3 Å deep: 538.13", "O bonded to 2 Si, 1.9 Å deep: 538.04", "O bonded to 2 Si, 2.9 Å deep: 537.98"], "structure": {"about": "In Å, with z along the outward normal. The atoms with lines are numbered, and the rest of the species and the slab's nearest atoms follow.", "cell_ang": [[12.857, 0.0, 0.0], [-2.052, 12.692, 0.0], [0.0, 0.0, 22.0]], "atoms": ["Ta1 0.00 0.00 0.00", "Cl2 -0.13 -2.35 -0.19", "C3 -1.66 0.04 1.30", "O4 2.06 0.50 -1.38", "O5 -0.90 0.15 -1.64", "Cl 0.24 2.31 0.40", "Cl 1.81 -0.40 1.44", "H -2.23 -0.89 1.27", "H -1.31 0.21 2.32", "H -2.33 0.87 1.04", "H 2.80 0.17 -0.86", "Si -1.36 -0.40 -3.13", "Si 2.40 1.27 -2.81", "H -1.16 3.36 -0.80", "H 1.93 -2.92 -1.02", "O 1.07 2.12 -3.12", "O -0.56 -1.76 -3.39", "O -0.93 0.74 -4.20", "O 2.62 0.15 -3.95", "O 3.68 2.24 -2.67", "O -2.93 -0.72 -3.26", "O -1.81 3.85 -1.34", "O 2.64 -2.95 -1.67", "Si -0.12 2.14 -4.23", "O -1.75 -4.09 -2.69", "O 4.79 -1.03 -3.11"]}, "run_times": ["the ground state of a slab in VASP, in PBEsol and then r²SCAN and then HSE06, with its answer to a field (119 atoms): 1,136 s on 16 vCPUs (AMD EPYC).", "a core hole of a slab in VASP, in PBEsol and then r²SCAN and then HSE06, 5 runs (119 atoms): 586 to 1,037 s each on 16 vCPUs (AMD EPYC, Intel Xeon)."]}